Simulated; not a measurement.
{"title": "Cr dissolved in ZrC", "series": ["Cr in conducting carbides, between the sites", "Cr in conducting carbides, on a metal's site", "Guests in ZrC, between the sites", "Guests in ZrC, on the Zr site"], "method": "Plane-wave PAW DFT in our DFT code, in a neutral periodic cell of the ideal crystal, of fixed size, at 0 K, with no zero-point energy or spin–orbit coupling. The learned potentials PET-MAD-S 1.6 and PET-OMat-S 1.0 proposed starting structures, and give none of the values. r²SCAN relaxed them with quicker settings: a 2×2×2 k-mesh, a smearing of 0.2 eV, coarser grids, larger cores for a host's late metals, and plane waves that fade out around 390 eV. r²SCAN's energies are single points at those structures, on a 5×5×5 mesh (interpolated from a coarser one) with that cutoff at 510 eV and a search for lower electronic and magnetic states, and are extrapolated from a smearing of 0.1 eV to none. PBEsol, RPBE and optB86b-vdW gave single points on the coarse mesh, with spin only where r²SCAN has moments and with those structures stretched to each one's own lattice, and take r²SCAN's correction for the mesh.", "definitions": "A solution energy is that of putting one guest atom in the crystal, and is positive where that costs energy. The guest comes from body-centred cubic Cr, begun antiferromagnetic, whose atoms' moments, in μB, are 2.5 in r²SCAN, 0.0 in PBEsol, 1.4 in RPBE and 0.8 in optB86b-vdW. A removed host atom goes to a reservoir at either of two limits. Each is where the host meets that pure element (hexagonal close-packed Zr; diamond) or, if that comes first, where the other element's vacancies cost nothing. Each method has its own limits, which are named as in r²SCAN. These are outer bounds, which ignore antisites, the host's other compounds and any that the guest would form. A relaxation volume is by how much the defect would swell a free crystal, from the cell's pressure. The strain energy is roughly what that swelling would take off the solution energy, and hasn't been taken off. A route's highest saddle includes the making of any vacancy, and so is its activation energy in equilibrium, along its easiest direction. Routes and sites that aren't listed aren't compared, and may be lower.", "known_errors": "These solution energies haven't been checked against measurements. Interstitials' barriers in compounds haven't been checked against measurements. In compounds, activation energies were on average 51% off the measured ones, and 9 of 10 were too high. That misses our mark for the values. In tests, a final mesh 1.6 times as dense moved 9 solution energies by 0.03 eV on average (0.9% of their size, and 0.06 eV at most). Cells of twice the size moved 15 solution energies by 0.05 eV on average (1.4% of their size, and 0.19 eV at most). VASP in our DFT code's place moved 9 solution energies by 0.01 eV on average (0.3% of their size, and 0.03 eV at most).", "doubts": ["Some of these results are doubtful; see the notes after them."], "host": {"name": "ZrC", "structure": "rock salt", "space_group": "Fm-3m (225)", "r²SCAN lattice constants, Å": [4.712, 4.712, 4.712], "r²SCAN bulk modulus, GPa": 230, "supercell": "128 sites, at least 13.33 Å from their images", "formation energy, eV per atom": {"r²SCAN": -1.06, "PBEsol": -0.93, "RPBE": -0.92, "optB86b-vdW": -0.99}, "r²SCAN mean Bader charges, e": {"Zr": 2.0, "C": -2.0}, "r²SCAN chemical potentials, in eV from the pure elements'": {"Zr-rich (where C vacancies cost nothing)": {"Zr": -0.98, "C": -1.14}, "C-rich": {"Zr": -2.13, "C": 0.0}}}, "sites": {"on the Zr site": {"solution energy, eV": {"against pure Zr": {"r²SCAN": 3.57, "PBEsol": 3.61, "RPBE": 3.36, "optB86b-vdW": 3.57}, "Zr-rich (where C vacancies cost nothing)": {"r²SCAN": 2.59, "PBEsol": 2.7, "RPBE": 2.39, "optB86b-vdW": 2.78}, "C-rich": {"r²SCAN": 1.44, "PBEsol": 1.74, "RPBE": 1.52, "optB86b-vdW": 1.59}}, "agreement": "r²SCAN, PBEsol, RPBE and optB86b-vdW put its value against pure Zr from 3.36 to 3.61 eV, a spread of 7% of r²SCAN's value.", "in r²SCAN": {"guest's nearest atoms' distances, Å": {"C": [2.32, 2.32, 2.32, 2.32, 2.32, 2.32]}, "guest's Bader charge, e": 1.34, "guest's Bader volume, Å³": 9.9, "guest's moment, μB": 2.46, "relaxation volume, Å³": -6.2, "those distances in the perfect crystal, Å": {"C": [2.36, 2.36, 2.36, 2.36, 2.36, 2.36]}, "guest's distance from the site, Å": 0.0, "largest move of a host atom, Å": 0.04, "strain energy of the fixed cell, eV": 0.02, "atoms around the guest (x y z from it, Å)": "C 0.00 2.32 0.00; C 0.00 0.00 2.32; C 2.32 0.00 0.00; C 0.00 0.00 -2.32; C -2.32 0.00 0.00; C 0.00 -2.32 0.00; Zr 0.00 2.33 2.34; Zr 2.34 0.00 2.34; Zr 2.34 2.33 0.00; Zr 0.00 2.33 -2.34; Zr -2.34 2.34 0.00; Zr -2.34 0.00 2.34; Zr 2.34 0.00 -2.34; Zr -2.34 0.00 -2.34; Zr 2.34 -2.34 0.00; Zr 0.00 -2.34 2.34; Zr -2.34 -2.34 0.00; Zr 0.00 -2.34 -2.34"}}, "added, as an interstitial": {"solution energy, eV": {"r²SCAN": 6.13, "PBEsol": 6.16, "RPBE": 5.88, "optB86b-vdW": 6.11}, "agreement": "r²SCAN, PBEsol, RPBE and optB86b-vdW put it from 5.88 to 6.16 eV, a spread of 5% of r²SCAN's value.", "in r²SCAN": {"form": "The guest lies off the sites, 2.03 Å from the nearest.", "guest's nearest atoms' distances, Å": {"C": [1.9, 1.9, 1.9, 1.9], "Zr": [2.42, 2.42, 2.42, 2.42]}, "guest's Bader charge, e": 0.93, "guest's Bader volume, Å³": 7.7, "guest's moment, μB": 0.0, "relaxation volume, Å³": 19.6, "atoms around the guest (x y z from it, Å)": "C -1.10 1.09 1.09; C 1.09 -1.10 1.09; C 1.09 1.09 -1.10; C -1.10 -1.10 -1.10; Zr -1.40 1.38 -1.40; Zr -1.40 -1.40 1.38; Zr 1.38 -1.40 -1.40; Zr 1.40 1.40 1.40", "strain energy of the fixed cell, eV": 0.17}}}, "compared": {"Zr-rich (where C vacancies cost nothing)": {"lowest of these sites": {"r²SCAN": "Zr site", "PBEsol": "Zr site", "RPBE": "Zr site", "optB86b-vdW": "Zr site"}, "each route's highest saddle over the guest on its lowest site, eV": {"as an interstitial": {"r²SCAN": 5.01, "PBEsol": 4.63, "RPBE": 4.76, "optB86b-vdW": 4.54}, "by Zr vacancies": {"r²SCAN": 11.24, "PBEsol": 10.97, "RPBE": 10.1, "optB86b-vdW": 11.45}}, "lowest of these routes": {"r²SCAN": "as an interstitial", "PBEsol": "as an interstitial", "RPBE": "as an interstitial", "optB86b-vdW": "as an interstitial"}}, "C-rich": {"lowest of these sites": {"r²SCAN": "Zr site", "PBEsol": "Zr site", "RPBE": "Zr site", "optB86b-vdW": "Zr site"}, "each route's highest saddle over the guest on its lowest site, eV": {"as an interstitial": {"r²SCAN": 6.16, "PBEsol": 5.6, "RPBE": 5.63, "optB86b-vdW": 5.72}, "by Zr vacancies": {"r²SCAN": 10.09, "PBEsol": 10.0, "RPBE": 9.22, "optB86b-vdW": 10.26}}, "lowest of these routes": {"r²SCAN": "as an interstitial", "PBEsol": "as an interstitial", "RPBE": "as an interstitial", "optB86b-vdW": "as an interstitial"}}}, "notes_on_the_results": {"doubts": ["The route by Zr vacancies has doubts, which its own record lists."]}, "run_times": ["r²SCAN relaxation of the perfect supercell, in our DFT code (128 atoms): 56 s on 16 vCPUs (AMD EPYC).", "r²SCAN single points at the full cutoff, on the fine mesh with a search for lower electronic states, and on the coarse mesh, in our DFT code (128 atoms): 635 s on 16 vCPUs (AMD EPYC).", "single points in PBEsol, RPBE, optB86b-vdW, in our DFT code (128 atoms): 146 s on 8 vCPUs (AMD EPYC).", "relaxations of a reference crystal or molecule in each functional, in our DFT code, 8 runs (2 to 8 atoms): 5 to 37 s each on 8 vCPUs (AMD EPYC).", "a search for single sites' forms with the learned potential PET-OMat-S 1.0, which only proposes structures (128 atoms): 106 s on 4 vCPUs (AMD EPYC).", "r²SCAN relaxations of one site, in our DFT code (128 atoms): 288 s on 8 vCPUs (AMD EPYC 9755).", "r²SCAN single points at the full cutoff, on the fine mesh with a search for lower electronic states, and on the coarse mesh, in our DFT code, 3 runs (128 to 129 atoms): 36 to 46 s each on one H100.", "single points in PBEsol, RPBE, optB86b-vdW, in our DFT code, 2 runs (128 to 129 atoms): 16 to 35 s each on one H100.", "a search for forms and paths with the learned potential PET-OMat-S 1.0, which only proposes structures (129 atoms): 632 s on 8 vCPUs (AMD EPYC).", "a stretch of the search for the lowest path, which is many r²SCAN relaxations and elastic bands, in our DFT code (129 atoms): 80 s on one H100."]}